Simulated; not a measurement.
{"material": "amorphous Al₀.₇B₀.₃O₁.₅ on 4H-SiC", "family": "amorphous insulators on GaN and silicon carbide", "design": {"channel": "4H-SiC", "host": "Al", "guest": "B", "share": 0.3, "nitrogen": 0}, "what": "one periodic stack of amorphous Al₀.₇B₀.₃O₁.₅ and 4H-SiC(0001), with two interfaces", "formula": "Al32B14C120H24O81Si120", "method": "Quenched from the melt with the learned potential PET-MAD, and partly relaxed in r²SCAN with the channel's inner planes held. The barriers use this stack's line-up, HSE06 edges for the channel, and dielectric-dependent PBE0 edges for the vibrating glass. The channel is two mirrored halves, whose backs are capped with hydrogen and face each other across a gap.", "check_against_measurements": {"summary": "Barriers for holes were compared with 18 photoemission values from three groups, mostly of simple oxides on GaN. A change of insulator within one group's values was 0.63 eV off, against 1.03 eV for predicting no change, but among the metal oxides alone it was hardly better than predicting no change. Barriers for electrons failed the same check (1.6 eV off, no better than no change), and oxynitrides, the interface's own dipole and the other properties are unchecked.", "properties": {"barrier for holes": {"bar": "missed, with an error in a change of 0.63 eV, where 0.5 was allowed and predicting no change gives 1.03", "least_change_taken_as_resolved": "0.65 eV"}}, "failed": {"barrier for electrons": "an error in a change of 1.63 eV, against a bar of 0.50 and 1.60 for predicting no change"}}, "known_limit": "Against 12 measured cases on GaN and SiC, ten of this method's conduction edges were within about 0.8 eV, as often high as low. MgO's was about 3 eV too low, and that of an oxide of Al and Ti 1.5 eV too high. So a change in the barrier for electrons between insulators was no better than predicting none.", "caveats": ["By our own rule, a cell is partly crystallised if its cations' strongest Bragg peak is over half a perfect crystal's. Glassy ones have 0.15 to 0.4 of it, and some lie between.", "The hybrid's gaps of these glasses can miss those of real films by about 2 eV either way. Silica's is 9.9 eV against a measured 8.9 (Afanas'ev and Stesmans, 2000), and MgO's barriers on GaN are 2.3 eV for holes and 0.1 for electrons, against a measured 1.2 and 2.8 (Supardan and colleagues, 2019)."], "against_photoemission": "This very pair wasn't compared. In the check's Al₂O₃ on 4H-SiC, the insulator's conduction edge over the channel's valence edge is 0.82 eV below one group's measured value, and the barrier for holes is 0.71 eV above one group's measured value. This design may miss by another amount.", "quench_ps": 14.1, "partly_crystallised": false, "strongest_bragg_peak_of_the_cations": 0.173, "barriers_ev": {"electrons": 2.469, "holes": 2.555}, "r2scan_gap_at_one_k_point_ev": 3.109, "largest_force_left_ev_angstrom": 0.082, "structure_from_learned_potential": {"lattice_angstrom": [[9.228, 5.328, 0.0], [-9.228, 5.328, 0.0], [0.0, 0.0, 45.001]], "sites_fractional": [["Si", 0.9952, 0.4979, 0.6095], ["Si", 0.1633, 0.8365, 0.61], ["Si", 0.0074, 0.0012, 0.6073], ["Si", 0.1713, 0.3379, 0.6097], ["Si", 0.3346, 0.665, 0.6106], ["Si", 0.3433, 0.1754, 0.611], ["Si", 0.5073, 0.5057, 0.6077], ["Si", 0.6634, 0.8301, 0.6071], ["Si", 0.5, 0.9979, 0.6087], ["Si", 0.6711, 0.3359, 0.6073], ["Si", 0.8292, 0.6711, 0.6081], ["Si", 0.8373, 0.1722, 0.6104], ["C", 0.1666, 0.6673, 0.5979], ["C", 0.334, 0.0025, 0.5965], ["C", 0.1735, 0.1721, 0.5957], ["C", 0.337, 0.5025, 0.5952], ["C", 0.4975, 0.8317, 0.5947], ["C", 0.5054, 0.3374, 0.5948], ["C", 0.6675, 0.6697, 0.5922], ["C", 0.8352, 0.0026, 0.5972], ["C", 0.6685, 0.1663, 0.5953], ["C", 0.8342, 0.5043, 0.5948], ["C", 0.9991, 0.8319, 0.5937], ["C", 0.0021, 0.335, 0.5952], ["Si", 0.1666, 0.6667, 0.554], ["Si", 0.3332, 0.0007, 0.5537], ["Si", 0.1686, 0.1681, 0.5535], ["Si", 0.3339, 0.5006, 0.5532], ["Si", 0.4988, 0.8322, 0.5528], ["Si", 0.5006, 0.3338, 0.5529], ["Si", 0.6667, 0.6669, 0.5518], ["Si", 0.8338, 0.001, 0.5535], ["Si", 0.667, 0.1663, 0.553], ["Si", 0.8335, 0.501, 0.5528], ["Si", 0.9998, 0.8327, 0.5525], ["Si", 0.0002, 0.3333, 0.5533], ["C", 0.1667, 0.5, 0.5391], ["C", 0.3333, 0.8333, 0.5391], ["C", 0.1667, 1.0, 0.5391], ["C", 0.3333, 0.3333, 0.5391], ["C", 0.5, 0.6667, 0.5391], ["C", 0.5, 0.1667, 0.5391], ["C", 0.6667, 0.5, 0.5391], ["C", 0.8333, 0.8333, 0.5391], ["C", 0.6667, 1.0, 0.5391], ["C", 0.8333, 0.3333, 0.5391], ["C", 0.0, 0.6667, 0.5391], ["C", 0.0, 0.1667, 0.5391], ["Si", 0.1667, 0.5, 0.4971], ["Si", 0.3333, 0.8333, 0.4971], ["Si", 0.1667, 1.0, 0.4971], ["Si", 0.3333, 0.3333, 0.4971], ["Si", 0.5, 0.6667, 0.4971], ["Si", 0.5, 0.1667, 0.4971], ["Si", 0.6667, 0.5, 0.4971], ["Si", 0.8333, 0.8333, 0.4971], ["Si", 0.6667, 1.0, 0.4971], ["Si", 0.8333, 0.3333, 0.4971], ["Si", 0.0, 0.6667, 0.4971], ["Si", 0.0, 0.1667, 0.4971], ["C", 0.1667, 0.6667, 0.483], ["C", 0.3333, 0.0, 0.483], ["C", 0.1667, 0.1667, 0.483], ["C", 0.3333, 0.5, 0.483], ["C", 0.5, 0.8333, 0.483], ["C", 0.5, 0.3333, 0.483], ["C", 0.6667, 0.6667, 0.483], ["C", 0.8333, 0.0, 0.483], ["C", 0.6667, 0.1667, 0.483], ["C", 0.8333, 0.5, 0.483], ["C", 0.0, 0.8333, 0.483], ["C", 0.0, 0.3333, 0.483], ["Si", 0.1667, 0.6667, 0.4411], ["Si", 0.3333, 0.0, 0.4411], ["Si", 0.1667, 0.1667, 0.4411], ["Si", 0.3333, 0.5, 0.4411], ["Si", 0.5, 0.8333, 0.4411], ["Si", 0.5, 0.3333, 0.4411], ["Si", 0.6667, 0.6667, 0.4411], ["Si", 0.8333, 0.0, 0.4411], ["Si", 0.6667, 0.1667, 0.4411], ["Si", 0.8333, 0.5, 0.4411], ["Si", 0.0, 0.8333, 0.4411], ["Si", 0.0, 0.3333, 0.4411], ["C", 1.0, 0.5, 0.4272], ["C", 0.1667, 0.8333, 0.4272], ["C", 0.0, 0.0, 0.4272], ["C", 0.1667, 0.3333, 0.4272], ["C", 0.3333, 0.6667, 0.4272], ["C", 0.3333, 0.1667, 0.4272], ["C", 0.5, 0.5, 0.4272], ["C", 0.6667, 0.8333, 0.4272], ["C", 0.5, 1.0, 0.4272], ["C", 0.6667, 0.3333, 0.4272], ["C", 0.8333, 0.6667, 0.4272], ["C", 0.8333, 0.1667, 0.4272], ["Si", 1.0, 0.5, 0.3852], ["Si", 0.1667, 0.8333, 0.3852], ["Si", 0.0, 0.0, 0.3852], ["Si", 0.1667, 0.3333, 0.3852], ["Si", 0.3333, 0.6667, 0.3852], ["Si", 0.3333, 0.1667, 0.3852], ["Si", 0.5, 0.5, 0.3852], ["Si", 0.6667, 0.8333, 0.3852], ["Si", 0.5, 1.0, 0.3852], ["Si", 0.6667, 0.3333, 0.3852], ["Si", 0.8333, 0.6667, 0.3852], ["Si", 0.8333, 0.1667, 0.3852], ["C", 0.1667, 0.6667, 0.3711], ["C", 0.3333, 0.0, 0.3711], ["C", 0.1667, 0.1667, 0.3711], ["C", 0.3333, 0.5, 0.3711], ["C", 0.5, 0.8333, 0.3711], ["C", 0.5, 0.3333, 0.3711], ["C", 0.6667, 0.6667, 0.3711], ["C", 0.8333, 0.0, 0.3711], ["C", 0.6667, 0.1667, 0.3711], ["C", 0.8333, 0.5, 0.3711], ["C", 0.0, 0.8333, 0.3711], ["C", 0.0, 0.3333, 0.3711], ["H", 0.1667, 0.6667, 0.3474], ["H", 0.3333, 0.0, 0.3474], ["H", 0.1667, 0.1667, 0.3474], ["H", 0.3333, 0.5, 0.3474], ["H", 0.5, 0.8333, 0.3474], ["H", 0.5, 0.3333, 0.3474], ["H", 0.6667, 0.6667, 0.3474], ["H", 0.8333, 0.0, 0.3474], ["H", 0.6667, 0.1667, 0.3474], ["H", 0.8333, 0.5, 0.3474], ["H", 0.0, 0.8333, 0.3474], ["H", 0.0, 0.3333, 0.3474], ["Si", 0.9975, 0.5033, 0.0012], ["Si", 0.1702, 0.8392, 0.0007], ["Si", 0.9994, 0.0101, 0.997], ["Si", 0.1686, 0.3326, 0.0002], ["Si", 0.3329, 0.6627, 0.0018], ["Si", 0.3334, 0.167, 0.0004], ["Si", 0.5026, 0.5035, 0.0022], ["Si", 0.6688, 0.8381, 0.0005], ["Si", 0.498, 0.0004, 0.9994], ["Si", 0.6658, 0.3317, 1.0], ["Si", 0.8275, 0.6679, 0.9999], ["Si", 0.8264, 0.1612, 0.9972], ["C", 0.1668, 0.6687, 0.014], ["C", 0.3332, 0.0013, 0.0152], ["C", 0.166, 0.167, 0.0139], ["C", 0.3329, 0.4985, 0.0152], ["C", 0.4988, 0.8327, 0.0134], ["C", 0.5007, 0.3348, 0.0139], ["C", 0.6672, 0.6707, 0.015], ["C", 0.8338, 0.0023, 0.0141], ["C", 0.6652, 0.1658, 0.0136], ["C", 0.832, 0.5027, 0.0143], ["C", 0.9988, 0.8372, 0.0111], ["C", 0.998, 0.3336, 0.0116], ["Si", 0.1667, 0.6672, 0.0563], ["Si", 0.3334, 0.0003, 0.0564], ["Si", 0.166, 0.1662, 0.0558], ["Si", 0.3331, 0.4994, 0.0567], ["Si", 0.5001, 0.8336, 0.0558], ["Si", 0.5, 0.3331, 0.056], ["Si", 0.6672, 0.6677, 0.0565], ["Si", 0.8338, 0.0008, 0.0556], ["Si", 0.6665, 0.1663, 0.0555], ["Si", 0.8329, 0.5004, 0.0562], ["Si", 0.9996, 0.8347, 0.055], ["Si", 0.999, 0.3326, 0.0551], ["C", 0.1667, 0.5, 0.0698], ["C", 0.3333, 0.8333, 0.0698], ["C", 0.1667, 1.0, 0.0698], ["C", 0.3333, 0.3333, 0.0698], ["C", 0.5, 0.6667, 0.0698], ["C", 0.5, 0.1667, 0.0698], ["C", 0.6667, 0.5, 0.0698], ["C", 0.8333, 0.8333, 0.0698], ["C", 0.6667, 1.0, 0.0698], ["C", 0.8333, 0.3333, 0.0698], ["C", 0.0, 0.6667, 0.0698], ["C", 0.0, 0.1667, 0.0698], ["Si", 0.1667, 0.5, 0.1119], ["Si", 0.3333, 0.8333, 0.1119], ["Si", 0.1667, 1.0, 0.1119], ["Si", 0.3333, 0.3333, 0.1119], ["Si", 0.5, 0.6667, 0.1119], ["Si", 0.5, 0.1667, 0.1119], ["Si", 0.6667, 0.5, 0.1119], ["Si", 0.8333, 0.8333, 0.1119], ["Si", 0.6667, 1.0, 0.1119], ["Si", 0.8333, 0.3333, 0.1119], ["Si", 0.0, 0.6667, 0.1119], ["Si", 0.0, 0.1667, 0.1119], ["C", 0.1667, 0.6667, 0.1259], ["C", 0.3333, 0.0, 0.1259], ["C", 0.1667, 0.1667, 0.1259], ["C", 0.3333, 0.5, 0.1259], ["C", 0.5, 0.8333, 0.1259], ["C", 0.5, 0.3333, 0.1259], ["C", 0.6667, 0.6667, 0.1259], ["C", 0.8333, 0.0, 0.1259], ["C", 0.6667, 0.1667, 0.1259], ["C", 0.8333, 0.5, 0.1259], ["C", 0.0, 0.8333, 0.1259], ["C", 0.0, 0.3333, 0.1259], ["Si", 0.1667, 0.6667, 0.1679], ["Si", 0.3333, 0.0, 0.1679], ["Si", 0.1667, 0.1667, 0.1679], ["Si", 0.3333, 0.5, 0.1679], ["Si", 0.5, 0.8333, 0.1679], ["Si", 0.5, 0.3333, 0.1679], ["Si", 0.6667, 0.6667, 0.1679], ["Si", 0.8333, 0.0, 0.1679], ["Si", 0.6667, 0.1667, 0.1679], ["Si", 0.8333, 0.5, 0.1679], ["Si", 0.0, 0.8333, 0.1679], ["Si", 0.0, 0.3333, 0.1679], ["C", 1.0, 0.5, 0.1817], ["C", 0.1667, 0.8333, 0.1817], ["C", 0.0, 0.0, 0.1817], ["C", 0.1667, 0.3333, 0.1817], ["C", 0.3333, 0.6667, 0.1817], ["C", 0.3333, 0.1667, 0.1817], ["C", 0.5, 0.5, 0.1817], ["C", 0.6667, 0.8333, 0.1817], ["C", 0.5, 1.0, 0.1817], ["C", 0.6667, 0.3333, 0.1817], ["C", 0.8333, 0.6667, 0.1817], ["C", 0.8333, 0.1667, 0.1817], ["Si", 1.0, 0.5, 0.2238], ["Si", 0.1667, 0.8333, 0.2238], ["Si", 0.0, 0.0, 0.2238], ["Si", 0.1667, 0.3333, 0.2238], ["Si", 0.3333, 0.6667, 0.2238], ["Si", 0.3333, 0.1667, 0.2238], ["Si", 0.5, 0.5, 0.2238], ["Si", 0.6667, 0.8333, 0.2238], ["Si", 0.5, 1.0, 0.2238], ["Si", 0.6667, 0.3333, 0.2238], ["Si", 0.8333, 0.6667, 0.2238], ["Si", 0.8333, 0.1667, 0.2238], ["C", 0.1667, 0.6667, 0.2378], ["C", 0.3333, 0.0, 0.2378], ["C", 0.1667, 0.1667, 0.2378], ["C", 0.3333, 0.5, 0.2378], ["C", 0.5, 0.8333, 0.2378], ["C", 0.5, 0.3333, 0.2378], ["C", 0.6667, 0.6667, 0.2378], ["C", 0.8333, 0.0, 0.2378], ["C", 0.6667, 0.1667, 0.2378], ["C", 0.8333, 0.5, 0.2378], ["C", 0.0, 0.8333, 0.2378], ["C", 0.0, 0.3333, 0.2378], ["H", 0.1667, 0.6667, 0.2616], ["H", 0.3333, 0.0, 0.2616], ["H", 0.1667, 0.1667, 0.2616], ["H", 0.3333, 0.5, 0.2616], ["H", 0.5, 0.8333, 0.2616], ["H", 0.5, 0.3333, 0.2616], ["H", 0.6667, 0.6667, 0.2616], ["H", 0.8333, 0.0, 0.2616], ["H", 0.6667, 0.1667, 0.2616], ["H", 0.8333, 0.5, 0.2616], ["H", 0.0, 0.8333, 0.2616], ["H", 0.0, 0.3333, 0.2616], ["O", 0.1655, 0.424, 0.825], ["O", 0.5133, 0.3271, 0.8218], ["O", 0.3319, 0.1532, 0.9647], ["O", 0.6411, 0.7933, 0.6431], ["O", 0.363, 0.6478, 0.816], ["O", 0.2741, 0.3783, 0.9138], ["Al", 0.8899, 0.1014, 0.8766], ["B", 0.671, 0.718, 0.828], ["O", 0.2117, 0.7451, 0.8468], ["Al", 0.6578, 0.5731, 0.7124], ["Al", 0.7145, 0.9828, 0.8111], ["O", 0.4752, 0.0356, 0.7472], ["Al", 0.0188, 0.6941, 0.8419], ["O", 0.9473, 0.0666, 0.6871], ["O", 0.5999, 0.5713, 0.8181], ["O", 0.338, 0.6537, 0.648], ["Al", 0.6356, 0.0515, 0.8625], ["O", 0.2755, 0.0965, 0.8656], ["O", 0.686, 0.7402, 0.8577], ["O", 0.9982, 0.0399, 0.9611], ["Al", 0.2851, 0.213, 0.7796], ["O", 0.9889, 0.724, 0.7727], ["O", 0.1819, 0.0831, 0.9141], ["Al", 0.1843, 0.6366, 0.8782], ["O", 0.823, 0.3253, 0.6877], ["O", 0.6439, 0.685, 0.6852], ["O", 0.5469, 0.9284, 0.8307], ["O", 0.674, 0.2694, 0.7427], ["O", 0.9216, 0.7101, 0.8752], ["Al", 0.067, 0.4078, 0.7381], ["O", 0.7985, 0.6468, 0.9627], ["B", 0.5368, 0.1898, 0.7516], ["O", 0.8113, 0.1374, 0.9619], ["O", 0.38, 0.2012, 0.6464], ["O", 0.1923, 0.157, 0.8134], ["Al", 0.2216, 0.4785, 0.6737], ["O", 0.1873, 0.0107, 0.7649], ["B", 0.8316, 0.3432, 0.6567], ["O", 0.7172, 0.0198, 0.8942], ["O", 0.7864, 0.1078, 0.7241], ["O", 0.8013, 0.6814, 0.644], ["Al", 0.1581, 0.8837, 0.7925], ["O", 0.7263, 0.0429, 0.7726], ["Al", 0.9048, 0.2026, 0.69], ["Al", 0.2679, 0.4845, 0.7919], ["O", 0.5491, 0.5655, 0.7431], ["O", 0.9608, 0.258, 0.7609], ["O", 0.3447, 0.0034, 0.8154], ["Al", 0.0068, 0.6777, 0.7349], ["O", 0.4698, 0.7959, 0.7445], ["B", 0.6674, 0.6654, 0.6541], ["O", 0.1785, 0.3532, 0.6455], ["Al", 0.327, 0.8444, 0.749], ["O", 0.2612, 0.7923, 0.785], ["Al", 0.3604, 0.839, 0.8199], ["Al", 0.3486, 0.0169, 0.9459], ["O", 0.0601, 0.8635, 0.8258], ["Al", 0.6622, 0.696, 0.941], ["B", 0.1131, 0.0612, 0.7471], ["Al", 0.8213, 0.4992, 0.9484], ["O", 0.5009, 0.6193, 0.9181], ["O", 0.5027, 0.9743, 0.6444], ["Al", 0.7826, 0.4125, 0.7186], ["O", 0.4666, 0.2545, 0.7648], ["Al", 0.4032, 0.5029, 0.8883], ["O", 0.6794, 0.8405, 0.964], ["B", 0.5202, 0.0035, 0.6743], ["O", 0.3744, 0.4088, 0.7856], ["Al", 0.5308, 0.268, 0.6706], ["B", 0.2739, 0.0675, 0.8962], ["B", 0.532, 0.4458, 0.8365], ["B", 0.9079, 0.5838, 0.8878], ["Al", 0.3516, 0.4989, 0.945], ["O", 0.0312, 0.9926, 0.6423], ["O", 0.7449, 0.5263, 0.7742], ["O", 0.5196, 0.1146, 0.6871], ["B", 0.2735, 0.5454, 0.8369], ["O", 0.9932, 0.5442, 0.8719], ["O", 0.2395, 0.5192, 0.7549], ["O", 0.8385, 0.2034, 0.6475], ["O", 0.1441, 0.8466, 0.6462], ["B", 0.9916, 0.9871, 0.7016], ["O", 0.1803, 0.2066, 0.7475], ["Al", 0.602, 0.9783, 0.7337], ["O", 0.9629, 0.491, 0.7359], ["O", 0.9881, 0.9708, 0.7324], ["B", 0.8734, 0.6058, 0.7883], ["O", 0.5392, 0.5298, 0.6437], ["O", 0.209, 0.6826, 0.9138], ["O", 0.7986, 0.8347, 0.9174], ["O", 0.369, 0.5904, 0.698], ["O", 0.194, 0.3393, 0.9639], ["O", 0.5662, 0.1619, 0.862], ["O", 0.4818, 0.9953, 0.9639], ["O", 0.1921, 0.839, 0.9634], ["B", 0.8346, 0.1449, 0.7541], ["O", 0.966, 0.9933, 0.8651], ["Al", 0.8259, 0.0148, 0.936], ["O", 0.3577, 0.017, 0.9078], ["Al", 0.1763, 0.6743, 0.9497], ["O", 0.8092, 0.1084, 0.8415], ["O", 0.8361, 0.6092, 0.7163], ["O", 0.0514, 0.9105, 0.6884], ["O", 0.1868, 0.7742, 0.7248], ["O", 0.6843, 0.3456, 0.9642], ["Al", 0.4127, 0.6111, 0.7364], ["Al", 0.8375, 0.8186, 0.8802], ["Al", 0.5024, 0.7361, 0.6738], ["O", 0.8262, 0.5187, 0.9112], ["O", 0.2985, 0.5659, 0.8676], ["O", 0.72, 0.8232, 0.8073], ["O", 0.6903, 0.3313, 0.6446], ["O", 0.3079, 0.6323, 0.9647], ["O", 0.9727, 0.1587, 0.9124], ["O", 0.6057, 0.3985, 0.6984], ["Al", 0.1365, 0.2005, 0.9314], ["O", 0.9984, 0.5353, 0.9635], ["O", 0.5448, 0.9078, 0.6918], ["B", 0.0753, 0.9149, 0.659], ["O", 0.4816, 0.443, 0.8637], ["Al", 0.4319, 0.1525, 0.84], ["Al", 0.5599, 0.4572, 0.779], ["Al", 0.119, 0.0367, 0.8417], ["O", 0.8997, 0.5766, 0.816], ["O", 0.96, 0.4693, 0.6455], ["O", 0.5078, 0.5276, 0.966], ["O", 0.0817, 0.3666, 0.6999]]}, "structure_after_r2scan": {"lattice_angstrom": [[9.228, 5.328, 0.0], [-9.228, 5.328, 0.0], [0.0, 0.0, 45.001]], "sites_fractional": [["Si", 0.9936, 0.495, 0.6097], ["Si", 0.1622, 0.8337, 0.6099], ["Si", 0.0073, 0.9998, 0.6076], ["Si", 0.1695, 0.3352, 0.6095], ["Si", 0.333, 0.6625, 0.6106], ["Si", 0.3413, 0.1727, 0.6109], ["Si", 0.5059, 0.5031, 0.6077], ["Si", 0.6623, 0.828, 0.6073], ["Si", 0.4987, 0.9956, 0.6087], ["Si", 0.6693, 0.3331, 0.6074], ["Si", 0.8283, 0.6691, 0.6081], ["Si", 0.8358, 0.1692, 0.6101], ["C", 0.165, 0.6648, 0.598], ["C", 0.3328, 1.0, 0.5964], ["C", 0.1721, 0.1703, 0.5955], ["C", 0.3358, 0.5003, 0.5952], ["C", 0.4968, 0.83, 0.5948], ["C", 0.5041, 0.3352, 0.5947], ["C", 0.6665, 0.6678, 0.5923], ["C", 0.8345, 0.0, 0.5974], ["C", 0.6669, 0.164, 0.5952], ["C", 0.833, 0.5022, 0.595], ["C", 0.9981, 0.8303, 0.5938], ["C", 0.0008, 0.3329, 0.5951], ["Si", 0.1662, 0.6661, 0.5541], ["Si", 0.3329, 0.0002, 0.5538], ["Si", 0.1685, 0.1678, 0.5535], ["Si", 0.3339, 0.5002, 0.5533], ["Si", 0.4987, 0.8318, 0.5529], ["Si", 0.5006, 0.3336, 0.5529], ["Si", 0.6666, 0.6667, 0.5519], ["Si", 0.8336, 0.0004, 0.5536], ["Si", 0.6667, 0.1659, 0.5531], ["Si", 0.8333, 0.5008, 0.553], ["Si", 0.9995, 0.8323, 0.5526], ["Si", 0.0001, 0.3331, 0.5533], ["C", 0.1667, 0.5, 0.5391], ["C", 0.3333, 0.8333, 0.5391], ["C", 0.1667, 1.0, 0.5391], ["C", 0.3333, 0.3333, 0.5391], ["C", 0.5, 0.6667, 0.5391], ["C", 0.5, 0.1667, 0.5391], ["C", 0.6667, 0.5, 0.5391], ["C", 0.8333, 0.8333, 0.5391], ["C", 0.6667, 1.0, 0.5391], ["C", 0.8333, 0.3333, 0.5391], ["C", 0.0, 0.6667, 0.5391], ["C", 0.0, 0.1667, 0.5391], ["Si", 0.1667, 0.5, 0.4971], ["Si", 0.3333, 0.8333, 0.4971], ["Si", 0.1667, 1.0, 0.4971], ["Si", 0.3333, 0.3333, 0.4971], ["Si", 0.5, 0.6667, 0.4971], ["Si", 0.5, 0.1667, 0.4971], ["Si", 0.6667, 0.5, 0.4971], ["Si", 0.8333, 0.8333, 0.4971], ["Si", 0.6667, 1.0, 0.4971], ["Si", 0.8333, 0.3333, 0.4971], ["Si", 0.0, 0.6667, 0.4971], ["Si", 0.0, 0.1667, 0.4971], ["C", 0.1667, 0.6667, 0.483], ["C", 0.3333, 0.0, 0.483], ["C", 0.1667, 0.1667, 0.483], ["C", 0.3333, 0.5, 0.483], ["C", 0.5, 0.8333, 0.483], ["C", 0.5, 0.3333, 0.483], ["C", 0.6667, 0.6667, 0.483], ["C", 0.8333, 0.0, 0.483], ["C", 0.6667, 0.1667, 0.483], ["C", 0.8333, 0.5, 0.483], ["C", 0.0, 0.8333, 0.483], ["C", 0.0, 0.3333, 0.483], ["Si", 0.1667, 0.6667, 0.4411], ["Si", 0.3333, 0.0, 0.4411], ["Si", 0.1667, 0.1667, 0.4411], ["Si", 0.3333, 0.5, 0.4411], ["Si", 0.5, 0.8333, 0.4411], ["Si", 0.5, 0.3333, 0.4411], ["Si", 0.6667, 0.6667, 0.4411], ["Si", 0.8333, 0.0, 0.4411], ["Si", 0.6667, 0.1667, 0.4411], ["Si", 0.8333, 0.5, 0.4411], ["Si", 0.0, 0.8333, 0.4411], ["Si", 0.0, 0.3333, 0.4411], ["C", 1.0, 0.5, 0.4272], ["C", 0.1667, 0.8333, 0.4272], ["C", 0.0, 0.0, 0.4272], ["C", 0.1667, 0.3333, 0.4272], ["C", 0.3333, 0.6667, 0.4272], ["C", 0.3333, 0.1667, 0.4272], ["C", 0.5, 0.5, 0.4272], ["C", 0.6667, 0.8333, 0.4272], ["C", 0.5, 1.0, 0.4272], ["C", 0.6667, 0.3333, 0.4272], ["C", 0.8333, 0.6667, 0.4272], ["C", 0.8333, 0.1667, 0.4272], ["Si", 1.0, 0.5, 0.3852], ["Si", 0.1667, 0.8333, 0.3852], ["Si", 0.0, 0.0, 0.3852], ["Si", 0.1667, 0.3333, 0.3852], ["Si", 0.3333, 0.6667, 0.3852], ["Si", 0.3333, 0.1667, 0.3852], ["Si", 0.5, 0.5, 0.3852], ["Si", 0.6667, 0.8333, 0.3852], ["Si", 0.5, 1.0, 0.3852], ["Si", 0.6667, 0.3333, 0.3852], ["Si", 0.8333, 0.6667, 0.3852], ["Si", 0.8333, 0.1667, 0.3852], ["C", 0.1667, 0.6667, 0.3711], ["C", 0.3333, 0.0, 0.3711], ["C", 0.1667, 0.1667, 0.3711], ["C", 0.3333, 0.5, 0.3711], ["C", 0.5, 0.8333, 0.3711], ["C", 0.5, 0.3333, 0.3711], ["C", 0.6667, 0.6667, 0.3711], ["C", 0.8333, 0.0, 0.3711], ["C", 0.6667, 0.1667, 0.3711], ["C", 0.8333, 0.5, 0.3711], ["C", 0.0, 0.8333, 0.3711], ["C", 0.0, 0.3333, 0.3711], ["H", 0.1667, 0.6667, 0.3474], ["H", 0.3333, 0.0, 0.3474], ["H", 0.1667, 0.1667, 0.3474], ["H", 0.3333, 0.5, 0.3474], ["H", 0.5, 0.8333, 0.3474], ["H", 0.5, 0.3333, 0.3474], ["H", 0.6667, 0.6667, 0.3474], ["H", 0.8333, 0.0, 0.3474], ["H", 0.6667, 0.1667, 0.3474], ["H", 0.8333, 0.5, 0.3474], ["H", 0.0, 0.8333, 0.3474], ["H", 0.0, 0.3333, 0.3474], ["Si", 0.9971, 0.5017, 0.0011], ["Si", 0.1695, 0.8373, 0.0007], ["Si", 0.9991, 0.0085, 0.997], ["Si", 0.168, 0.3314, 0.0002], ["Si", 0.3325, 0.6618, 0.0017], ["Si", 0.3325, 0.1653, 0.0003], ["Si", 0.5018, 0.5024, 0.0021], ["Si", 0.6687, 0.8368, 0.0004], ["Si", 0.498, 0.9997, 0.9993], ["Si", 0.665, 0.3303, 0.0], ["Si", 0.8271, 0.6659, 0.9999], ["Si", 0.8259, 0.1598, 0.9972], ["C", 0.1664, 0.6672, 0.014], ["C", 0.3327, 0.9999, 0.0151], ["C", 0.1658, 0.166, 0.0139], ["C", 0.3324, 0.4978, 0.0152], ["C", 0.4988, 0.8319, 0.0132], ["C", 0.4997, 0.3336, 0.0137], ["C", 0.6669, 0.6695, 0.0149], ["C", 0.8334, 0.0011, 0.0141], ["C", 0.6649, 0.1649, 0.0136], ["C", 0.8317, 0.5013, 0.0143], ["C", 0.9985, 0.8357, 0.0109], ["C", 0.9977, 0.3324, 0.0115], ["Si", 0.1667, 0.6669, 0.0562], ["Si", 0.3333, 0.0001, 0.0562], ["Si", 0.166, 0.166, 0.0557], ["Si", 0.3331, 0.4993, 0.0566], ["Si", 0.5001, 0.8334, 0.0557], ["Si", 0.4998, 0.3329, 0.0558], ["Si", 0.6672, 0.6675, 0.0564], ["Si", 0.8336, 0.0004, 0.0555], ["Si", 0.6663, 0.166, 0.0554], ["Si", 0.8328, 0.5002, 0.0561], ["Si", 0.9995, 0.8344, 0.0549], ["Si", 0.9989, 0.3324, 0.055], ["C", 0.1667, 0.5, 0.0698], ["C", 0.3333, 0.8333, 0.0698], ["C", 0.1667, 1.0, 0.0698], ["C", 0.3333, 0.3333, 0.0698], ["C", 0.5, 0.6667, 0.0698], ["C", 0.5, 0.1667, 0.0698], ["C", 0.6667, 0.5, 0.0698], ["C", 0.8333, 0.8333, 0.0698], ["C", 0.6667, 1.0, 0.0698], ["C", 0.8333, 0.3333, 0.0698], ["C", 0.0, 0.6667, 0.0698], ["C", 0.0, 0.1667, 0.0698], ["Si", 0.1667, 0.5, 0.1119], ["Si", 0.3333, 0.8333, 0.1119], ["Si", 0.1667, 1.0, 0.1119], ["Si", 0.3333, 0.3333, 0.1119], ["Si", 0.5, 0.6667, 0.1119], ["Si", 0.5, 0.1667, 0.1119], ["Si", 0.6667, 0.5, 0.1119], ["Si", 0.8333, 0.8333, 0.1119], ["Si", 0.6667, 1.0, 0.1119], ["Si", 0.8333, 0.3333, 0.1119], ["Si", 0.0, 0.6667, 0.1119], ["Si", 0.0, 0.1667, 0.1119], ["C", 0.1667, 0.6667, 0.1259], ["C", 0.3333, 0.0, 0.1259], ["C", 0.1667, 0.1667, 0.1259], ["C", 0.3333, 0.5, 0.1259], ["C", 0.5, 0.8333, 0.1259], ["C", 0.5, 0.3333, 0.1259], ["C", 0.6667, 0.6667, 0.1259], ["C", 0.8333, 0.0, 0.1259], ["C", 0.6667, 0.1667, 0.1259], ["C", 0.8333, 0.5, 0.1259], ["C", 0.0, 0.8333, 0.1259], ["C", 0.0, 0.3333, 0.1259], ["Si", 0.1667, 0.6667, 0.1679], ["Si", 0.3333, 0.0, 0.1679], ["Si", 0.1667, 0.1667, 0.1679], ["Si", 0.3333, 0.5, 0.1679], ["Si", 0.5, 0.8333, 0.1679], ["Si", 0.5, 0.3333, 0.1679], ["Si", 0.6667, 0.6667, 0.1679], ["Si", 0.8333, 0.0, 0.1679], ["Si", 0.6667, 0.1667, 0.1679], ["Si", 0.8333, 0.5, 0.1679], ["Si", 0.0, 0.8333, 0.1679], ["Si", 0.0, 0.3333, 0.1679], ["C", 1.0, 0.5, 0.1817], ["C", 0.1667, 0.8333, 0.1817], ["C", 0.0, 0.0, 0.1817], ["C", 0.1667, 0.3333, 0.1817], ["C", 0.3333, 0.6667, 0.1817], ["C", 0.3333, 0.1667, 0.1817], ["C", 0.5, 0.5, 0.1817], ["C", 0.6667, 0.8333, 0.1817], ["C", 0.5, 1.0, 0.1817], ["C", 0.6667, 0.3333, 0.1817], ["C", 0.8333, 0.6667, 0.1817], ["C", 0.8333, 0.1667, 0.1817], ["Si", 1.0, 0.5, 0.2238], ["Si", 0.1667, 0.8333, 0.2238], ["Si", 0.0, 0.0, 0.2238], ["Si", 0.1667, 0.3333, 0.2238], ["Si", 0.3333, 0.6667, 0.2238], ["Si", 0.3333, 0.1667, 0.2238], ["Si", 0.5, 0.5, 0.2238], ["Si", 0.6667, 0.8333, 0.2238], ["Si", 0.5, 1.0, 0.2238], ["Si", 0.6667, 0.3333, 0.2238], ["Si", 0.8333, 0.6667, 0.2238], ["Si", 0.8333, 0.1667, 0.2238], ["C", 0.1667, 0.6667, 0.2378], ["C", 0.3333, 0.0, 0.2378], ["C", 0.1667, 0.1667, 0.2378], ["C", 0.3333, 0.5, 0.2378], ["C", 0.5, 0.8333, 0.2378], ["C", 0.5, 0.3333, 0.2378], ["C", 0.6667, 0.6667, 0.2378], ["C", 0.8333, 0.0, 0.2378], ["C", 0.6667, 0.1667, 0.2378], ["C", 0.8333, 0.5, 0.2378], ["C", 0.0, 0.8333, 0.2378], ["C", 0.0, 0.3333, 0.2378], ["H", 0.1667, 0.6667, 0.2616], ["H", 0.3333, 0.0, 0.2616], ["H", 0.1667, 0.1667, 0.2616], ["H", 0.3333, 0.5, 0.2616], ["H", 0.5, 0.8333, 0.2616], ["H", 0.5, 0.3333, 0.2616], ["H", 0.6667, 0.6667, 0.2616], ["H", 0.8333, 0.0, 0.2616], ["H", 0.6667, 0.1667, 0.2616], ["H", 0.8333, 0.5, 0.2616], ["H", 0.0, 0.8333, 0.2616], ["H", 0.0, 0.3333, 0.2616], ["O", 0.1638, 0.4107, 0.8256], ["O", 0.5044, 0.3104, 0.8224], ["O", 0.3295, 0.1492, 0.9646], ["O", 0.6378, 0.7882, 0.6434], ["O", 0.3569, 0.635, 0.8149], ["O", 0.2704, 0.3782, 0.9138], ["Al", 0.8856, 0.0898, 0.8769], ["B", 0.6667, 0.7024, 0.8282], ["O", 0.206, 0.7323, 0.8462], ["Al", 0.6538, 0.5644, 0.7124], ["Al", 0.7102, 0.9685, 0.8113], ["O", 0.4703, 0.0236, 0.7471], ["Al", 0.0137, 0.6827, 0.8416], ["O", 0.9343, 0.051, 0.6869], ["O", 0.5921, 0.5553, 0.8183], ["O", 0.3349, 0.6488, 0.648], ["Al", 0.6302, 0.036, 0.8626], ["O", 0.2676, 0.0819, 0.865], ["O", 0.6841, 0.7239, 0.858], ["O", 0.9975, 0.0385, 0.9611], ["Al", 0.2782, 0.1975, 0.779], ["O", 0.9825, 0.7099, 0.7724], ["O", 0.182, 0.0874, 0.9134], ["Al", 0.1794, 0.6244, 0.8777], ["O", 0.8182, 0.3162, 0.6877], ["O", 0.6412, 0.6787, 0.6855], ["O", 0.5413, 0.9127, 0.8307], ["O", 0.6689, 0.2577, 0.7424], ["O", 0.9217, 0.701, 0.8755], ["Al", 0.061, 0.3954, 0.738], ["O", 0.7969, 0.6423, 0.9627], ["B", 0.5321, 0.1778, 0.7514], ["O", 0.8097, 0.1341, 0.962], ["O", 0.3774, 0.197, 0.6463], ["O", 0.1797, 0.1417, 0.8122], ["Al", 0.216, 0.4706, 0.6736], ["O", 0.1795, 0.9961, 0.7643], ["B", 0.8288, 0.3366, 0.6566], ["O", 0.713, 0.0067, 0.8944], ["O", 0.7815, 0.0973, 0.7242], ["O", 0.801, 0.6801, 0.6441], ["Al", 0.1508, 0.8693, 0.792], ["O", 0.7222, 0.0299, 0.7728], ["Al", 0.8988, 0.192, 0.6897], ["Al", 0.2608, 0.4683, 0.7917], ["O", 0.5426, 0.5536, 0.743], ["O", 0.9564, 0.2466, 0.7611], ["O", 0.3397, 0.9903, 0.8151], ["Al", 0.0016, 0.665, 0.7346], ["O", 0.4644, 0.7845, 0.7441], ["B", 0.6659, 0.6616, 0.6542], ["O", 0.1751, 0.348, 0.6453], ["Al", 0.3217, 0.8331, 0.7486], ["O", 0.2556, 0.78, 0.7845], ["Al", 0.3553, 0.8267, 0.8193], ["Al", 0.3462, 0.0128, 0.9462], ["O", 0.0542, 0.8511, 0.8254], ["Al", 0.6607, 0.6914, 0.9412], ["B", 0.1063, 0.0473, 0.7463], ["Al", 0.8194, 0.4946, 0.9484], ["O", 0.501, 0.6159, 0.9177], ["O", 0.5008, 0.971, 0.6443], ["Al", 0.7764, 0.4016, 0.7184], ["O", 0.4613, 0.2413, 0.7649], ["Al", 0.4024, 0.4977, 0.8883], ["O", 0.681, 0.8385, 0.9638], ["B", 0.5147, 0.9968, 0.6743], ["O", 0.3669, 0.3929, 0.7853], ["Al", 0.5265, 0.2612, 0.6704], ["B", 0.2664, 0.0591, 0.896], ["B", 0.5239, 0.4299, 0.8368], ["B", 0.9057, 0.5727, 0.8878], ["Al", 0.3499, 0.4985, 0.9448], ["O", 0.0377, 0.9938, 0.6424], ["O", 0.7375, 0.5128, 0.7741], ["O", 0.5119, 0.1065, 0.6872], ["B", 0.2721, 0.5353, 0.8365], ["O", 0.9881, 0.5309, 0.8714], ["O", 0.2338, 0.5059, 0.7547], ["O", 0.8357, 0.1976, 0.6473], ["O", 0.1402, 0.8389, 0.6461], ["B", 0.9809, 0.9734, 0.7014], ["O", 0.1763, 0.1927, 0.7463], ["Al", 0.5974, 0.9674, 0.7334], ["O", 0.9573, 0.4787, 0.7358], ["O", 0.9787, 0.9575, 0.7322], ["B", 0.8659, 0.5928, 0.7881], ["O", 0.5388, 0.526, 0.6437], ["O", 0.2002, 0.6701, 0.9133], ["O", 0.7993, 0.8272, 0.9176], ["O", 0.364, 0.5803, 0.6978], ["O", 0.1939, 0.3377, 0.9639], ["O", 0.5587, 0.1443, 0.8625], ["O", 0.4817, 0.9945, 0.9638], ["O", 0.1919, 0.836, 0.9633], ["B", 0.8298, 0.1329, 0.7543], ["O", 0.9612, 0.9814, 0.8652], ["Al", 0.8247, 0.0098, 0.9366], ["O", 0.3445, 0.0029, 0.9081], ["Al", 0.1738, 0.6708, 0.9493], ["O", 0.8033, 0.0935, 0.8417], ["O", 0.8314, 0.5988, 0.7163], ["O", 0.0424, 0.8982, 0.6882], ["O", 0.1812, 0.7626, 0.7245], ["O", 0.6824, 0.3424, 0.9643], ["Al", 0.4069, 0.5994, 0.7362], ["Al", 0.835, 0.8072, 0.8805], ["Al", 0.4976, 0.728, 0.6736], ["O", 0.8235, 0.5082, 0.9111], ["O", 0.299, 0.5604, 0.8671], ["O", 0.7155, 0.8085, 0.8077], ["O", 0.6871, 0.326, 0.6447], ["O", 0.3063, 0.6309, 0.9646], ["O", 0.9688, 0.1536, 0.9123], ["O", 0.6008, 0.3897, 0.6986], ["Al", 0.1339, 0.2, 0.9314], ["O", 0.9971, 0.5336, 0.9636], ["O", 0.5386, 0.9, 0.6916], ["B", 0.0721, 0.9075, 0.6589], ["O", 0.4744, 0.429, 0.8642], ["Al", 0.4261, 0.1362, 0.8403], ["Al", 0.5529, 0.4436, 0.779], ["Al", 0.1116, 0.0244, 0.8411], ["O", 0.8924, 0.5655, 0.816], ["O", 0.9575, 0.4635, 0.6457], ["O", 0.506, 0.5273, 0.9659], ["O", 0.0764, 0.3549, 0.6997]]}, "definitions": "The barrier for holes is the channel's valence edge less the insulator's, and that for electrons is the insulator's conduction edge less the channel's. By our own rule, the glass's valence edge passes over one filled level for every 20 anions, which in oxides usually puts it 0.2 to 0.7 eV under the highest, and with nitrogen can put it further. Its conduction edge passes over up to as many empty levels that are spread over fewer than ten atoms.", "run_times": ["r²SCAN and HSE06 on the channel's crystal (8 atoms): 8 s on 16 vCPUs (Intel Xeon).", "melt, quench and vibrations of the glass with PET-MAD, 6 runs (125 atoms): 1,975 to 2,068 s each on 4 vCPUs (AMD EPYC).", "r²SCAN relaxation of the glass in the DFT code, 6 runs (125 atoms): 173 to 475 s each on 16 vCPUs (AMD EPYC, Intel Xeon).", "levels of the glass in the DFT code, once with HSE06 and twice with dielectric-dependent PBE0, 6 runs (125 atoms): 209 to 806 s each on 16 vCPUs (AMD EPYC).", "melt and quench of the insulator on the channel with PET-MAD, 10 runs (295 atoms): 1,276 to 2,030 s each on 16 vCPUs (AMD EPYC).", "r²SCAN relaxation of the stack in the DFT code, 10 runs (391 atoms): 127 to 866 s each on 16 vCPUs (AMD EPYC, Intel Xeon)."]}